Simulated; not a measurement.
{"formula": "Tl3Bi2InTe6", "space_group": "C2/m", "property": "relaxed structure and formation energy", "method": {"name": "r²SCAN+rVV10", "program": "dft"}, "notes": ["A learned potential took the relaxation's first steps, and DFT finished it. No distortion of lower symmetry was looked for, except any that an order of spins or orbitals brings, so the crystal may be unstable against one.", "The values with spin–orbit coupling rest on a further run, with no atom moved. All the others leave it out. In our tests on four compounds of Pb, formation energies lay 0.12 eV per atom below measured enthalpies on average without the coupling, and 0.03 below with it.", "The hull is built from a list of measured and predicted phases of these elements, in the same method. Most of those were relaxed by a learned potential and then loosely by DFT, which in a few left the potential's cell as it was.", "Without spin–orbit coupling, which lowers free atoms of Tl, Pb, Bi and Po, the cohesive energy is too high.", "A label such as Tl1 counts that element's sites, in the structure's order.", "Our list of phases has no other structure of this formula, so none was compared.", "Its two gaps alone don't show whether spin–orbit coupling has inverted the bands.", "Without spin–orbit coupling, the gap in r²SCAN+rVV10 of a compound of Pb, Bi or Po can be far wider than the real one, as it is in PbTe and Bi₂Te₃.", "With spin–orbit coupling a gap in r²SCAN+rVV10 is usually too narrow, unless the bands are inverted, so it needn't be nearer the real one than the gap without."], "caution": "Some of these results are doubtful; see the notes after them.", "values": {"formation_energy_eV_per_atom": -0.361, "energy_above_hull_meV_per_atom": 28, "cohesive_energy_eV_per_atom": 2.85, "band_gap_eV": 0.22, "gap_is_direct": false, "least_direct_gap_eV": 0.69, "density_g_per_cm3": 7.82, "volume_Å3_per_atom": 33.83, "magnetic_order": "none", "formation_energy_with_spin_orbit_eV_per_atom": -0.296, "band_gap_with_spin_orbit_eV": 0.08, "least_direct_gap_with_spin_orbit_eV": 0.47, "dimensions_of_bonding": 3, "is_polar": false, "nearest_neighbours_Å": {"In–Te": 3.01, "Bi–Te": 3.14, "Tl–Te": 3.36}, "neighbours": {"Tl1": "6 Te (4 at 3.36 and 2 at 3.45 Å) [TlTe₆ octahedron, angles 79 to 101°]", "Tl2": "6 Te (2 at 3.36, 2 at 3.38 and 2 at 3.43 Å) [TlTe₆ octahedron, angles 79 to 100°]", "Bi": "6 Te (2 at 3.14 and 4 at 3.15 Å) [BiTe₆ octahedron, angles 85 to 93°]", "In": "6 Te (4 at 3.01 and 2 at 3.03 Å) [InTe₆ octahedron]", "Te1": "1 In at 3.03 Å, 2 Bi at 3.15 Å and 3 Tl (2 at 3.38 and 1 at 3.45 Å)", "Te2": "1 In at 3.01 Å, 2 Bi at 3.14 and 3.15 Å and 3 Tl (2 at 3.36 and 1 at 3.43 Å)"}, "lowest_mixture_of_other_formulas": [{"formula": "TlBiTe2", "space_group": "R-3m", "share_of_atoms": 0.667, "formation_energy_eV_per_atom": -0.345, "structure_is_from": "the Materials Project"}, {"formula": "TlInTe2", "space_group": "I4/mcm", "share_of_atoms": 0.333, "formation_energy_eV_per_atom": -0.476, "structure_is_from": "the Materials Project"}], "energy_above_that_mixture_meV_per_atom": 28}, "structure": {"cell": {"a": 7.713, "b": 13.342, "c": 8.3, "beta": 108.06}, "sites": [["Tl", "2a", 0, 0, 0], ["Tl", "4g", 0, 0.3279, 0], ["Bi", "4h", 0, 0.1658, 0.5], ["In", "2d", 0, 0.5, 0.5], ["Te", "4i", 0.2547, 0, 0.7236], ["Te", "8j", 0.2326, 0.3401, 0.7187]], "relaxed_in": "r²SCAN+rVV10", "before_relaxation": {"source": "a calculated one from the Alexandria database", "space_group": "C2/m", "cell": {"a": 7.81, "b": 13.513, "c": 8.434, "beta": 108.03}, "sites": [["Tl", "2a", 0, 0, 0], ["Tl", "4g", 0, 0.3289, 0], ["Bi", "4h", 0, 0.166, 0.5], ["In", "2d", 0, 0.5, 0.5], ["Te", "4i", 0.2529, 0, 0.7203], ["Te", "8j", 0.2321, 0.3398, 0.7163]]}}, "notes_on_the_results": {"notes": ["With a gap as narrow as this crystal's, r²SCAN+rVV10 can put the wrong valley lowest, as it does in Ge.", "Through its 6 Te, each Tl shares edges with 6 Tl, 4 Bi and 2 In, and corners with 4 Bi and 2 In. Through its 6 Te, Bi shares edges with 6 Tl, 3 Bi and 3 In, and corners with 6 Tl. Through its 6 Te, In shares edges with 6 Tl and 6 Bi, and corners with 6 Tl.", "The formation energy is relative to hcp Tl, rhombohedral Bi, fcc In and trigonal Te.", "No moments survive from a start with parallel spins.", "The band gap is indirect, from a point near k = (0.09, 0.3, 0.42) to a point near k = (0.71, 0.01, −0.22). The least direct gap lies at a point near k = (0.08, 0, 0.47). Here k is in the reciprocal axes of the conventional cell."], "on_the_method": {"known_error": "On compounds with a large volume per atom in our tests, it missed measured formation enthalpies by 0.06 eV per atom and volumes by 1.7% on average. Its competing phases and elements may have used any of our builds. Put on one zero, their energies agreed within 0.13 meV per atom in nine of ten, but about one magnetic run in fifty ended in another state."}}, "run_times": {"relaxation_and_ground_state": ["The learned potential PET-MAD, first guess at the structure, which DFT may not use (12 atoms): 13 s on 4 vCPUs (AMD EPYC).", "r²SCAN+rVV10 single point, 2 runs (12 atoms): 17 s (32 k-points) and 27 s (3×3×3 k-mesh, spin-polarised) on 4 vCPUs (Intel Xeon).", "r²SCAN+rVV10 relaxation, 2 runs (12 atoms): 17 s (48 k-points, 6 steps) and 30 s (100 k-points, 5 steps) on 16 vCPUs (Intel Xeon).", "r²SCAN+rVV10 single point with band energies, 5 runs (12 atoms, 63 k-points): from 12 s (bands at 17 k-points) to 28 s (bands at 120 k-points) on 16 vCPUs (Intel Xeon), summing to 98 s.", "r²SCAN+rVV10+SOC single point with band energies, 2 runs (12 atoms, 32 k-points): 31 s (bands at 12 k-points) and 44 s (with a search for the band edges over many further k-points) on 16 vCPUs (Intel Xeon).", "Together these used 62 vCPU-minutes."]}}